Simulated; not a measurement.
{"formula": "AgZnF3", "space_group": "Pm-3m", "property": "elastic stiffness", "method": {"name": "r²SCAN, from the stresses under strains of about 1% with the atoms relaxed, at 0 K", "program": "dft", "known_error": "In our tests of r²SCAN on semiconductors and insulators without moments, the bulk modulus was typically 6% from the measured one (167 crystals), and the shear modulus 4%, mostly too high (57)."}, "notes": ["The constants are the independent ones, in Voigt's notation.", "The first three moduli are a polycrystal's, as Hill's means of Reuss's and Voigt's bounds, and they give the sound speeds and the Debye temperature. The hydrostatic bulk modulus is a single crystal's, in the limit of zero pressure. The minimum conductivity is Cahill's estimate of what vibrations alone would carry in the same solid fully disordered, at high temperature, and isn't the crystal's.", "An elastically stable crystal can still have unstable vibrations.", "The remaining notes are on the crystal's structure and ground state.", "A real form can lie above another if it is made at high pressure or temperature. DFT can also misrank two forms, as r²SCAN puts rutile above anatase, and hcp Co above bcc.", "r²SCAN puts Cu's and Ag's filled d levels too high, so such a compound's gap is typically 1 to 2 eV too narrow, and can close."], "structure": {"cell": {"a": 3.984}, "sites": [["Ag", "1a", 0, 0, 0], ["Zn", "1b", 0.5, 0.5, 0.5], ["F", "3c", 0, 0.5, 0.5]], "relaxed_in": "r²SCAN", "starting_structure": "a calculated one from the Materials Project"}, "values": {"bulk_modulus_GPa": 98.6, "shear_modulus_GPa": 30.7, "young_modulus_GPa": 83.5, "poisson_ratio": 0.36, "elastically_stable": true, "elastic_constants_GPa": {"C11": 159, "C12": 68.2, "C44": 23.5}, "density_g_per_cm3": 6.04, "hydrostatic_bulk_modulus_GPa": 98.6, "bulk_modulus_bounds_GPa": [98.6, 98.6], "shear_modulus_bounds_GPa": [29.1, 32.3], "universal_anisotropy_index": 0.56, "bulk_over_shear_modulus": 3.21, "young_moduli_along_x_y_z_GPa": [119, 119, 119], "linear_compressibilities_along_x_y_z_per_TPa": [3.38, 3.38, 3.38], "longitudinal_sound_speed_km_per_s": 4.81, "transverse_sound_speed_km_per_s": 2.25, "mean_sound_speed_km_per_s": 2.54, "debye_temperature_K": 324, "minimum_lattice_thermal_conductivity_W_per_m_K": 0.95}, "ground_state": {"method": "r²SCAN", "program": "dft", "energy_above_hull_meV_per_atom": 33, "magnetic_order": "none"}, "notes_on_the_results": {"notes": ["The remaining notes are on the crystal's structure and ground state.", "The crystal lies 33 meV per atom above another structure of this formula, one built by analogy in space group R-3c."]}, "run_times": {"this_property": ["r²SCAN relaxation in a fixed cell for the elastic constants, 2 runs (5 atoms, 250 k-points, 1 step): 5 to 16 s each on 4 vCPUs."]}}